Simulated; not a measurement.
{"formula": "Am5Ru2O12", "space_group": "C2/m", "property": "relaxed structure and formation energy", "method": {"name": "r²SCAN", "program": "dft", "known_error": "On compounds of Pa to Cm in our tests, with or without rVV10, it missed over 50 measured formation enthalpies by 0.07 to 0.08 eV per atom and 147 volumes by 2.2% on average."}, "notes": ["DFT took every step of the relaxation. No distortion of lower symmetry was looked for, except any that an order of spins or orbitals brings, so the crystal may be unstable against one.", "The values with spin–orbit coupling rest on a further run, with no atom moved and the spins started along c. All the others leave it out. With Pa to Cm we haven't tested the coupling's effect on the formation energy against measurement, and it can differ much between functionals and between programs.", "The hull is built from a list of measured and predicted phases of these elements, in the same method. Most of those were relaxed by a learned potential and then loosely by DFT, which in a few left the potential's cell as it was.", "In our tests the cohesive energies of 22 transition metals missed by 0.4 eV per atom on average, and a compound carries its elements' errors in proportion.", "In our tests the cohesive energies of Th to Cm missed by up to 1 eV per atom.", "The density takes Am's mass number as 243.", "The states at the Fermi level are averaged over about 0.1 eV.", "A label such as Am1 counts that element's sites, in the structure's order.", "Our list of phases has no other structure of this formula, so none was compared.", "Nearly all the compounds of Am from which the hull is built are copies of like elements' compounds, so a missing competing phase is likelier than usual.", "A partly filled 5f shell has several states in r²SCAN, and a calculation can end in one that is up to 0.1 eV per atom above the lowest, with another gap and another ranking of the magnetic orders. In our tests against measurement, r²SCAN bound trivalent americium too weakly, by about 0.8 eV for each Am atom, and tetravalent by 0.4. So it can make americium divalent where it really isn't.", "The moments on americium are the spins alone, without the orbital moment. In trivalent americium, the usual kind, the orbital moment cancels the spin, so americium may really have no moment.", "Americium has no stable isotope, so this crystal is radioactive.", "r²SCAN puts the filled 5f levels of americium too high and the empty ones too low, which can close a gap, and then makes its magnetic order unreliable.", "Without a U, r²SCAN can turn an insulating oxide or halide with moments into a metal.", "The magnetic orders were compared without spin–orbit coupling, which is strong on Ru, and can change which is lowest.", "r²SCAN can give a metal moments that are too large, or that the real one lacks, and can choose the wrong order."], "caution": "Some of these results are doubtful; see the notes after them.", "structure": {"cell": {"a": 12.651, "b": 5.81, "c": 7.493, "beta": 107.37}, "sites": [["Am", "2a", 0, 0, 0], ["Am", "4i", 0.3101, 0, 0.149], ["Am", "4i", 0.3133, 0, 0.6636], ["Ru", "4h", 0, 0.2352, 0.5], ["O", "4i", -0.0009, 0, 0.6909], ["O", "4i", 0.4995, 0, 0.3191], ["O", "8j", 0.1529, 0.25, 0.074], ["O", "8j", 0.1648, 0.2585, 0.5844]], "relaxed_in": "r²SCAN", "before_relaxation": {"source": "a guess, made by putting other elements into another crystal's structure, with its cell estimated from like compounds, by learned potentials and a fit to DFT's volumes", "space_group": "C2/m", "cell": {"a": 12.561, "b": 5.846, "c": 7.528, "beta": 107.52}, "sites": [["Am", "2a", 0, 0, 0], ["Am", "4i", 0.3072, 0, 0.1416], ["Am", "4i", 0.3119, 0, 0.6699], ["Ru", "4h", 0, 0.2338, 0.5], ["O", "4i", 0.0006, 0, 0.6881], ["O", "4i", 0.4992, 0, 0.3257], ["O", "8j", 0.1538, 0.2507, 0.0763], ["O", "8j", 0.1602, 0.256, 0.5803]]}}, "values": {"formation_energy_eV_per_atom": -2.613, "energy_above_hull_meV_per_atom": 17, "cohesive_energy_eV_per_atom": 5.67, "band_gap_eV": 0.0, "states_at_fermi_level_per_eV_per_atom": 0.52, "unenhanced_sommerfeld_coefficient_mJ_per_K2_per_mol_of_atoms": 1.22, "density_g_per_cm3": 10.17, "volume_Å3_per_atom": 13.83, "magnetic_order": "ferrimagnetic", "kind_of_order_is_decided_in_this_method": true, "net_moment_μB_per_formula_unit": 25.0, "formation_energy_with_spin_orbit_eV_per_atom": -2.672, "band_gap_with_spin_orbit_eV": 0.0, "states_at_fermi_level_with_spin_orbit_per_eV_per_atom": 0.69, "dimensions_of_bonding": 3, "is_polar": false, "nearest_neighbours_Å": {"Ru–O": 1.98, "Am–O": 2.31}, "neighbours": {"Am1": "6 O (2 at 2.31 and 4 at 2.35 Å) [AmO₆ octahedron, angles 76 to 104°]", "Am2 and Am3": "7 O at 2.33 to 2.41 Å", "Ru": "6 O (2 at 1.98, 2 at 1.99 and 2 at 2.05 Å) [RuO₆ octahedron, angles 83 to 93°]", "O1": "2 Ru at 1.98 Å (87° apart) and 1 Am at 2.31 Å", "O2": "2 Ru at 2.05 Å (97° apart) and 2 Am at 2.33 and 2.35 Å", "O3": "4 Am at 2.35 to 2.39 Å", "O4": "1 Ru at 1.99 Å and 3 Am (1 at 2.34, 1 at 2.38 and 1 at 2.41 Å)"}, "shortest_distances_of_other_pairs_Å": {"Ru–Ru": 2.73, "Am–Ru": 3.34, "Am–Am": 3.65}, "lowest_mixture_of_other_formulas": [{"formula": "Am11O20", "space_group": "P-1", "share_of_atoms": 0.742, "formation_energy_eV_per_atom": -3.176, "structure_is_by_analogy": true}, {"formula": "RuO2", "space_group": "P4_2/mnm", "share_of_atoms": 0.23, "formation_energy_eV_per_atom": -1.193, "structure_is_from": "the Materials Project"}, {"formula": "Ru", "share_of_atoms": 0.029}], "energy_above_that_mixture_meV_per_atom": 17}, "notes_on_the_results": {"notes": ["Through its 6 O, Am1 shares edges with 2 Am, and corners with 8 Am (Am–O–Am 120 to 122°) and 4 Ru. Through its 7 O, Am2 shares edges with 7 Am and 2 Ru, and corners with 3 Am. Through its 7 O, Am3 shares edges with 6 Am and 2 Ru, and corners with 3 Am and 2 Ru. Through its 6 O, Ru shares edges with 4 Am and 2 Ru, and corners with 4 Am.", "The formation energy is relative to distorted double hcp Am (antiferromagnetic in r²SCAN, unlike the real metal), hcp Ru and O₂ molecules.", "The relaxed crystal is itself among the listed phases, one built by analogy with a form of Pr₅Ru₂O₁₂.", "Spin–orbit coupling's change in the states at the Fermi level is so large that it may come from a sharp peak in the density of states, and is then unreliable."]}, "run_times": {"relaxation_and_ground_state": ["r²SCAN single point (19 atoms, 36 k-points, spin-polarised): 2.4 min on 4 vCPUs (Intel Xeon).", "r²SCAN single point, 50 runs (spin-polarised): from 14 s to 3.6 min (both of those: 19 atoms, 72 k-points, light settings) on 16 vCPUs, summing to 58 min.", "r²SCAN relaxation (19 atoms, 135 k-points, spin-polarised, 8 steps): 4.9 min on 16 vCPUs (Intel Xeon).", "r²SCAN single point with band energies, 2 runs (19 atoms, 384 k-points, spin-polarised): 3.4 min (bands at 33 k-points) and 6.7 min (bands at 283 k-points) on 16 vCPUs (Intel Xeon).", "r²SCAN single point with density of states (19 atoms, 75 k-points, 600-point k-mesh for the density of states, spin-polarised): 2.0 min on 16 vCPUs (Intel Xeon).", "r²SCAN+SOC single point with density of states (19 atoms, 75 k-points, 600-point k-mesh for the density of states): 11 min on 16 vCPUs (Intel Xeon).", "Together these used 23 vCPU-hours."]}}